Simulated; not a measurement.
{"formula": "V4C2SbS", "space_group": "P-6m2", "property": "magnetic moments under pressure", "method": {"name": "r²SCAN, from cells of slightly less and more volume with the shape and atoms relaxed, at 0 K", "program": "dft", "known_error": "In our tests of r²SCAN on three strongly magnetic metals, the net moment's fall with pressure was within 12% of the measured one in two of them, but three times too small in YFe₂, and in 29 crystals whose d ln m/d ln V was 1 or more, another meta-GGA found no magnetic order in half, and typically differed by a factor of two in the rest."}, "notes": ["The values leave out spin–orbit coupling.", "The remaining notes are on the crystal's structure and ground state.", "r²SCAN can give a metal moments that are too large, or that the real one lacks, and can choose the wrong order."], "caution": "The crystal's structure or ground state is in some doubt; see the notes after the results.", "structure": {"cell": {"a": 3.148, "c": 11.583}, "sites": [["V", "2g", 0, 0, 0.3596], ["V", "2h", "1/3", "2/3", 0.1885], ["C", "2i", "2/3", "1/3", 0.2694], ["Sb", "1a", 0, 0, 0], ["S", "1d", "1/3", "2/3", 0.5]], "relaxed_in": "r²SCAN", "starting_structure": "a calculated one from the Open Quantum Materials Database"}, "values": {"log_moment_slope_with_log_volume": 7.46, "hydrostatic_bulk_modulus_GPa": 150}, "ground_state": {"method": "r²SCAN", "program": "dft", "energy_above_hull_meV_per_atom": 126, "magnetic_order": "antiferromagnetic", "kind_of_order_is_decided_in_this_method": false}, "notes_on_the_results": {"notes": ["With 2% less and more volume (steps of 0.02 in ln V), and the shape and atoms relaxed, in the same magnetic order, the pressure changes by +3.15 and −2.86 GPa, which is a bulk modulus of 150 GPa. Each 1% of volume changes a by 0.32% and c by 0.35%.", "The integral of the spin density's size, which is 0.39 μB per atom, changes by −15.43% when squeezed and by +14.39% when stretched, so d ln m/d ln V is 7.46.", "The remaining notes are on the crystal's structure and ground state.", "The magnetic order is undecided, since the lowest states are too close to rank with confidence."]}, "run_times": {"this_property": ["r²SCAN relaxation in a fixed cell, 5 runs (16 atoms, 768 k-points, spin-polarised): from 33 s (4 steps) to 1.7 min (3 steps) on 16 vCPUs, summing to 5.0 min."]}}